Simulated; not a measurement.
{"formula": "Sr2RuRhGe2", "space_group": "P-4m2", "property": "relaxed structure and formation energy", "method": {"name": "r²SCAN", "program": "dft", "known_error": "On alloys and other crystals with few anions or none in our tests, it missed measured formation enthalpies by 0.05 eV per atom and volumes by 1.5% on average. Its competing phases and elements may have used any of our builds. Put on one zero, their energies agreed within 0.13 meV per atom in nine of ten, but about one magnetic run in fifty ended in another state."}, "notes": ["A learned potential took the relaxation's first steps, and DFT finished it. No distortion of lower symmetry was looked for, except any that an order of spins or orbitals brings, so the crystal may be unstable against one.", "The hull is built from a list of measured and predicted phases of these elements, in the same method. Most of those were relaxed by a learned potential and then loosely by DFT, which in a few left the potential's cell as it was.", "In our tests the cohesive energies of 22 transition metals missed by 0.4 eV per atom on average, and a compound carries its elements' errors in proportion.", "The states at the Fermi level are averaged over about 0.1 eV.", "The formation energy is relative to fcc Sr (ferromagnetic in r²SCAN, unlike the real metal; the moments lower that metal by about 8 meV per Sr atom), hcp Ru, fcc Rh and diamond Ge.", "Our list of phases has no other structure of this formula, so none was compared."], "values": {"formation_energy_eV_per_atom": -0.649, "energy_above_hull_meV_per_atom": 3, "cohesive_energy_eV_per_atom": 4.5, "band_gap_eV": 0.0, "states_at_fermi_level_per_eV_per_atom": 0.55, "unenhanced_sommerfeld_coefficient_mJ_per_K2_per_mol_of_atoms": 1.3, "density_g_per_cm3": 6.28, "volume_Å3_per_atom": 23.12, "magnetic_order": "none", "dimensions_of_bonding": 3, "is_polar": false, "nearest_neighbours_Å": {"Rh–Ge": 2.49, "Ru–Ge": 2.49, "Sr–Ru": 3.19}, "neighbours": {"Sr": "2 Ru at 3.19 Å, 2 Rh at 3.19 Å, 6 Ge (4 at 3.24, 1 at 3.60 and 1 at 3.87 Å) and 4 Sr at 4.12 Å", "Ru": "4 Ge at 2.49 Å, 4 Rh at 3.05 Å and 4 Sr at 3.19 Å", "Rh": "4 Ge at 2.49 Å, 4 Ru at 3.05 Å and 4 Sr at 3.19 Å", "Ge": "2 Ru at 2.49 Å, 2 Rh at 2.49 Å and 6 Sr (4 at 3.24, 1 at 3.60 and 1 at 3.87 Å)"}, "shortest_distances_of_other_pairs_Å": {"Ge–Ge": 3.94}, "lowest_mixture_of_other_formulas": [{"formula": "Sr2Ge", "space_group": "Pnma", "share_of_atoms": 0.333, "formation_energy_eV_per_atom": -0.649, "structure_is_from": "the Materials Project"}, {"formula": "SrRh2Ge2", "space_group": "I4/mmm", "share_of_atoms": 0.278, "formation_energy_eV_per_atom": -0.85, "structure_is_from": "the Materials Project"}, {"formula": "SrRuRhGe2", "space_group": "I-4m2", "share_of_atoms": 0.278, "formation_energy_eV_per_atom": -0.719, "structure_is_from": "Alexandria"}, {"formula": "Ru", "share_of_atoms": 0.111}], "energy_above_that_mixture_meV_per_atom": 3}, "structure": {"cell": {"a": 4.307, "c": 7.479}, "sites": [["Sr", "2g", 0, 0.5, 0.3146], ["Ru", "1a", 0, 0, 0], ["Rh", "1b", 0.5, 0.5, 0], ["Ge", "2g", 0, 0.5, 0.8327]], "relaxed_in": "r²SCAN", "before_relaxation": {"source": "a calculated one from the Open Quantum Materials Database", "space_group": "P-4m2", "cell": {"a": 4.334, "c": 7.426}, "sites": [["Sr", "2g", 0, 0.5, 0.3194], ["Ru", "1a", 0, 0, 0], ["Rh", "1b", 0.5, 0.5, 0], ["Ge", "2g", 0, 0.5, 0.8283]]}}, "notes_on_the_results": {"notes": ["The relaxed crystal is itself among the listed phases, one from OQMD.", "No lower state came from starting with parallel or opposed spins."]}, "run_times": {"relaxation_and_ground_state": ["The learned potential PET-MAD, first guess at the structure, which DFT may not use (6 atoms): 13 s on 4 vCPUs (AMD EPYC).", "r²SCAN single point, 11 runs: from 9 s (6 atoms, 216 k-points, light settings) to 42 s (12 atoms, 108 k-points, spin-polarised, light settings) on 4 vCPUs (AMD EPYC), summing to 3.9 min.", "r²SCAN relaxation (6 atoms, 294 k-points, 5 steps): 19 s on 4 vCPUs (AMD EPYC).", "r²SCAN single point with band energies (6 atoms, 384 k-points, bands at 165 k-points): 17 s on 4 vCPUs (AMD EPYC).", "Together these used 19 vCPU-minutes."]}}